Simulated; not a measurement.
{"formula": "AgZnPS4", "space_group": "Pna2_1", "property": "point defect", "of": {"defect": "interstitial H"}, "method": {"name": "HSE06 supercell at one k-point, with the atoms held where r²SCAN left them after a search in PBEsol, and corrected for its size", "program": "VASP 6.6.1, with our DFT code for the band gap and the permittivities, and pydefect 0.10.1 for the correction", "known_error": "Hydrogen's levels were 0.09 eV from measured ones on average in eight semiconductors, though in wide gaps it came out deep where a shallow state is also seen."}, "notes": ["Charges from +1 to −3 were calculated, in a supercell of 56 atoms whose images lie 9.8 Å apart. There, at one mean-value k-point, away from Γ, VASP relaxed 18 defect structures with PBEsol, and then, with r²SCAN, the best at each charge that the defect held. A relaxation stops, often at its first step in the second functional, once it is predicted to gain under 4 meV more in the first or 8 meV in the second, and that gain is counted. One that runs out of steps may have up to 50 meV left. The size correction (after Kumagai and Oba) uses a static permittivity of 8.4 to 8.7 by axis.", "The study in r²SCAN has these doubts. A charge more negative than −1 would be unusual for this defect, and isn't counted. Its last electrons may be trapped on the host's atoms beside it. Whether a charge more negative than −1 is stable isn't known, since that turns on an energy that this method can't give. The hybrid ran only on its structures, so a level beside a charge of −3 isn't settled here either.", "Only its likeliest places were calculated, so a lower one may have been missed. Only the nearest neighbours are listed, so longer bonds may be left out.", "The remaining notes are on the crystal's structure and ground state.", "r²SCAN puts Cu's and Ag's filled d levels too high, so such a compound's gap is typically 0.6 to 1.1 eV too narrow, and can close."], "caution": "Some of these results are doubtful; see the notes after them.", "values": {"host_band_gap_eV": 3.4, "stable_charges": [1, -1], "further_charges_may_be_stable": true, "transition_levels": [{"charges": "+1/-1", "above_valence_band_eV": 1.94, "below_conduction_band_eV": 1.45}]}, "structure": {"cell": {"a": 12.589, "b": 7.609, "c": 6.117}, "sites": [["Ag", "4a", 0.0731, 0.2195, 0], ["Zn", "4a", 0.1589, 0.4846, 0.4966], ["P", "4a", 0.0952, 0.7314, 0.9945], ["S", "4a", 0.0624, 0.2326, 0.4133], ["S", "4a", 0.113, 0.7482, 0.3295], ["S", "4a", 0.168, 0.9465, 0.8549], ["S", "4a", 0.1696, 0.5099, 0.881]], "relaxed_in": "r²SCAN", "starting_structure": "a measured one from the Crystallography Open Database"}, "ground_state": {"method": "r²SCAN", "program": "our DFT code", "energy_above_hull_meV_per_atom": 0, "magnetic_order": "none"}, "notes_on_the_results": {"notes": ["VASP then ran HSE06 on five of the defect's structures and on the perfect cell, with the atoms held. Those are the states that were stable in r²SCAN or might become so, and the hybrid hasn't tested any other charge. The valence-band top is the perfect cell's highest level, moved by r²SCAN's step from its k-point to the true top, and the gap of 3.4 eV is HSE06's by our DFT code.", "As the Fermi level rises through the gap, the defect's charge seems to go from +1 to −1, then −3. (+1/−1) lies 1.94 eV above the valence-band top and 1.45 eV below the conduction-band bottom. It takes more than one electron at once (negative U), and there the charge 0 lies 0.34 eV higher. (−1/−3) isn't settled, and came out 3.14 eV above the valence-band top and 0.25 eV below the conduction-band bottom. It takes more than one electron at once (negative U), and there the charge −2 lies 0.25 eV higher.", "Counting from the valence-band top, the study from r²SCAN's energies, in the same gap, has (+1/−1) at 1.83 eV; (−1/−3) at 3.00 eV. Not all of that study's levels are settled.", "At a charge of +1, it has 1 S at 1.36 Å. At a charge of −1, it has 1 P at 1.41 Å. At a charge of −3, it has 1 P at 1.41 Å.", "That near the conduction-band bottom, and at so high a charge, (−1/−3) may not lie in the gap at all, given the error of the correction for the cell's size.", "HSE06 often makes so wide a gap too narrow, by a few tenths of an eV or, in the widest, by over 2 eV, so levels may lie further from one edge or both than is given, and one just inside the true gap may be missed."]}, "run_times": {"this_property": ["Our DFT code, r²SCAN single point (28 atoms, 18 k-points): 26 s on 4 vCPUs (AMD EPYC).", "Our DFT code, HSE06 single point with band energies (28 atoms, 18 k-points, bands at 5 k-points): 3.5 min on 32 vCPUs (AMD EPYC).", "Our DFT code, r²SCAN single point with band energies (28 atoms, 32 k-points, bands at 4 k-points): 37 s on 4 vCPUs (AMD EPYC).", "Our DFT code, r²SCAN DFPT Γ-point phonons, permittivity and Born charges with their ground state (28 atoms, 36 k-points, further k-points of its own for the field's response): 5.1 min on 16 vCPUs (AMD EPYC).", "pydefect, finite-size charge corrections, 24 runs: 2 to 3 s each on 4 vCPUs, summing to 54 s.", "Its runs, timed or not, include those on the perfect crystal, and the semilocal search for the defect's structures."]}}